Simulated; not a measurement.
{"series": "Core levels after adsorption of HfI4 on hydroxylated SiO₂", "what_changes": "its form and face", "about": "These values are gathered from the members' own records, and the series may have further members that aren't given here. A pair of members is compared in the methods that have both. The methods disagree on it if two put it in opposite orders, each by more than any stated margin, and it's otherwise too close to tell if one is within that margin. Signs are counted likewise. A percentage is null where the mean size is within the margin. Agreement between methods doesn't show that they're right.", "quantities": [{"quantity": "Hf 4f7/2 binding energy from the clean face's vacuum level, in eV", "methods_and_checks": ["Plane-wave PAW DFT in VASP 6.6.1, as the difference of total energies with and without a core hole, corrected on a surface for the hole's periodic images. Each functional takes the same structure, which r²SCAN+rVV10 in our DFT code relaxed, mostly from a learned potential's proposal. Each element's binding energies are tied to one measured line, so the functionals' agreement on their size shows little, and it's their changes between members that test them. The runs have a frozen core, and on our test molecules r²SCAN's 2p shifts of Al, Si, P and S were on average 6 to 7% larger than all-electron PySCF's, by up to 0.6 eV, and some metals' were off by as large a share or more. A small shift whose initial- and final-state parts nearly cancel can be off by a larger one. A member with unlike atoms of an element gives the sort that its note names. Unless the quantity names an element, that atom can be of another element from one member to the next, as the one that binds comes first. Outside metals each face has its own zero, its vacuum level, so a change of binding energy between faces includes that of their potentials, and spectra wouldn't show it as it stands. Members can differ in their site and coverage, and their own records have the known errors."], "members": [{"member": "α-quartz SiO₂(0001) with 9.7 geminal silanols per nm²", "note": "4f7/2 of Hf in HfI4, bonded to 4 I, and to O of the surface; its sort is unchecked against measurements", "r²SCAN": 22.6, "HSE06": 22.66, "PBEsol": 22.23}, {"member": "α-cristobalite SiO₂(101) with 4.9 single silanols per nm²", "note": "4f7/2 of Hf in HfI4, bonded to 4 I, and to O of the surface; its sort is unchecked against measurements", "r²SCAN": 22.72, "HSE06": 22.78, "PBEsol": 22.35}, {"member": "amorphous SiO₂ with 4.1 OH per nm²", "note": "4f7/2 of Hf in HfI4, bonded to 4 I, and to 2 O of the surface; its sort is unchecked against measurements", "r²SCAN": 22.34, "HSE06": 22.4, "PBEsol": 21.92}], "agreement": {"margin": 0.1, "all methods": {"on_each_member's_sign": {"agree": 3, "disagree": 0}, "on_each_pair's_order": {"agree": 3, "disagree": 0}}, "HSE06 against r²SCAN": {"on_each_member's_sign": {"agree": 3, "disagree": 0}, "on_each_pair's_order": {"agree": 3, "disagree": 0}, "mean_difference": 0.06, "mean_absolute_difference_as_percent_of_the_mean_size": 0.3, "mean_absolute_difference_in_changes_between_members_as_percent_of_their_mean_size": 0.0}, "PBEsol against r²SCAN": {"on_each_member's_sign": {"agree": 3, "disagree": 0}, "on_each_pair's_order": {"agree": 3, "disagree": 0}, "mean_difference": -0.387, "mean_absolute_difference_as_percent_of_the_mean_size": 1.7, "mean_absolute_difference_in_changes_between_members_as_percent_of_their_mean_size": 13.2}}}, {"quantity": "shift from free HfI4's Hf bonded to 4 I, in eV", "methods_and_checks": ["Plane-wave PAW DFT in VASP 6.6.1, as the difference of total energies with and without a core hole, corrected on a surface for the hole's periodic images. Each functional takes the same structure, which r²SCAN+rVV10 in our DFT code relaxed, mostly from a learned potential's proposal. Each element's binding energies are tied to one measured line, so the functionals' agreement on their size shows little, and it's their changes between members that test them. The runs have a frozen core, and on our test molecules r²SCAN's 2p shifts of Al, Si, P and S were on average 6 to 7% larger than all-electron PySCF's, by up to 0.6 eV, and some metals' were off by as large a share or more. A small shift whose initial- and final-state parts nearly cancel can be off by a larger one. A member with unlike atoms of an element gives the sort that its note names. Unless the quantity names an element, that atom can be of another element from one member to the next, as the one that binds comes first. Outside metals each face has its own zero, its vacuum level, so a change of binding energy between faces includes that of their potentials, and spectra wouldn't show it as it stands. Members can differ in their site and coverage, and their own records have the known errors."], "members": [{"member": "α-quartz SiO₂(0001) with 9.7 geminal silanols per nm²", "note": "4f7/2 of Hf in HfI4, bonded to 4 I, and to O of the surface; counted from free HfI4's Hf bonded to 4 I; its sort is unchecked against measurements", "r²SCAN": -0.69, "HSE06": -0.68, "PBEsol": -0.72}, {"member": "α-cristobalite SiO₂(101) with 4.9 single silanols per nm²", "note": "4f7/2 of Hf in HfI4, bonded to 4 I, and to O of the surface; counted from free HfI4's Hf bonded to 4 I; its sort is unchecked against measurements", "r²SCAN": -0.57, "HSE06": -0.56, "PBEsol": -0.6}, {"member": "amorphous SiO₂ with 4.1 OH per nm²", "note": "4f7/2 of Hf in HfI4, bonded to 4 I, and to 2 O of the surface; counted from free HfI4's Hf bonded to 4 I; its sort is unchecked against measurements", "r²SCAN": -0.95, "HSE06": -0.94, "PBEsol": -1.04}], "agreement": {"margin": 0.1, "all methods": {"on_each_member's_sign": {"agree": 3, "disagree": 0}, "on_each_pair's_order": {"agree": 3, "disagree": 0}}, "HSE06 against r²SCAN": {"on_each_member's_sign": {"agree": 3, "disagree": 0}, "on_each_pair's_order": {"agree": 3, "disagree": 0}, "mean_difference": 0.01, "mean_absolute_difference_as_percent_of_the_mean_size": 1.4, "mean_absolute_difference_in_changes_between_members_as_percent_of_their_mean_size": 0.0}, "PBEsol against r²SCAN": {"on_each_member's_sign": {"agree": 3, "disagree": 0}, "on_each_pair's_order": {"agree": 3, "disagree": 0}, "mean_difference": -0.05, "mean_absolute_difference_as_percent_of_the_mean_size": 6.8, "mean_absolute_difference_in_changes_between_members_as_percent_of_their_mean_size": 15.8}}}, {"quantity": "I 3d5/2 binding energy from the clean face's vacuum level, in eV", "methods_and_checks": ["Plane-wave PAW DFT in VASP 6.6.1, as the difference of total energies with and without a core hole, corrected on a surface for the hole's periodic images. Each functional takes the same structure, which r²SCAN+rVV10 in our DFT code relaxed, mostly from a learned potential's proposal. Each element's binding energies are tied to one measured line, so the functionals' agreement on their size shows little, and it's their changes between members that test them. The runs have a frozen core, and on our test molecules r²SCAN's 2p shifts of Al, Si, P and S were on average 6 to 7% larger than all-electron PySCF's, by up to 0.6 eV, and some metals' were off by as large a share or more. A small shift whose initial- and final-state parts nearly cancel can be off by a larger one. A member with unlike atoms of an element gives the sort that its note names. Unless the quantity names an element, that atom can be of another element from one member to the next, as the one that binds comes first. Outside metals each face has its own zero, its vacuum level, so a change of binding energy between faces includes that of their potentials, and spectra wouldn't show it as it stands. Members can differ in their site and coverage, and their own records have the known errors."], "members": [{"member": "α-quartz SiO₂(0001) with 9.7 geminal silanols per nm²", "note": "3d5/2 of I in HfI4, bonded to Hf; its sort is unchecked against measurements", "r²SCAN": 625.16, "HSE06": 625.2, "PBEsol": 625.18}, {"member": "α-cristobalite SiO₂(101) with 4.9 single silanols per nm²", "note": "3d5/2 of I in HfI4, bonded to Hf; its sort is unchecked against measurements", "r²SCAN": 625.23, "HSE06": 625.26, "PBEsol": 625.25}, {"member": "amorphous SiO₂ with 4.1 OH per nm²", "note": "3d5/2 of I in HfI4, bonded to Hf; the mean of 2 at 624.20 and 2 at 624.72 in r²SCAN; its sort is unchecked against measurements", "r²SCAN": 624.46, "HSE06": 624.49, "PBEsol": 624.47}], "agreement": {"margin": 0.1, "all methods": {"on_each_member's_sign": {"agree": 3, "disagree": 0}, "on_each_pair's_order": {"agree": 2, "disagree": 0, "too_close_to_tell": 1}}, "HSE06 against r²SCAN": {"on_each_member's_sign": {"agree": 3, "disagree": 0}, "on_each_pair's_order": {"agree": 2, "disagree": 0, "too_close_to_tell": 1}, "mean_difference": 0.0333, "mean_absolute_difference_as_percent_of_the_mean_size": 0.0, "mean_absolute_difference_in_changes_between_members_as_percent_of_their_mean_size": 1.3}, "PBEsol against r²SCAN": {"on_each_member's_sign": {"agree": 3, "disagree": 0}, "on_each_pair's_order": {"agree": 2, "disagree": 0, "too_close_to_tell": 1}, "mean_difference": 0.0167, "mean_absolute_difference_as_percent_of_the_mean_size": 0.0, "mean_absolute_difference_in_changes_between_members_as_percent_of_their_mean_size": 1.3}}}, {"quantity": "shift from free HfI4's I bonded to Hf, in eV", "methods_and_checks": ["Plane-wave PAW DFT in VASP 6.6.1, as the difference of total energies with and without a core hole, corrected on a surface for the hole's periodic images. Each functional takes the same structure, which r²SCAN+rVV10 in our DFT code relaxed, mostly from a learned potential's proposal. Each element's binding energies are tied to one measured line, so the functionals' agreement on their size shows little, and it's their changes between members that test them. The runs have a frozen core, and on our test molecules r²SCAN's 2p shifts of Al, Si, P and S were on average 6 to 7% larger than all-electron PySCF's, by up to 0.6 eV, and some metals' were off by as large a share or more. A small shift whose initial- and final-state parts nearly cancel can be off by a larger one. A member with unlike atoms of an element gives the sort that its note names. Unless the quantity names an element, that atom can be of another element from one member to the next, as the one that binds comes first. Outside metals each face has its own zero, its vacuum level, so a change of binding energy between faces includes that of their potentials, and spectra wouldn't show it as it stands. Members can differ in their site and coverage, and their own records have the known errors."], "members": [{"member": "α-quartz SiO₂(0001) with 9.7 geminal silanols per nm²", "note": "3d5/2 of I in HfI4, bonded to Hf; counted from free HfI4's I bonded to Hf; its sort is unchecked against measurements", "r²SCAN": -1.13, "HSE06": -1.15, "PBEsol": -1.14}, {"member": "α-cristobalite SiO₂(101) with 4.9 single silanols per nm²", "note": "3d5/2 of I in HfI4, bonded to Hf; counted from free HfI4's I bonded to Hf; its sort is unchecked against measurements", "r²SCAN": -1.06, "HSE06": -1.08, "PBEsol": -1.07}, {"member": "amorphous SiO₂ with 4.1 OH per nm²", "note": "3d5/2 of I in HfI4, bonded to Hf; the mean of 2 at -2.10 and 2 at -1.58 in r²SCAN; counted from free HfI4's I bonded to Hf; its sort is unchecked against measurements", "r²SCAN": -1.84, "HSE06": -1.85, "PBEsol": -1.85}], "agreement": {"margin": 0.1, "all methods": {"on_each_member's_sign": {"agree": 3, "disagree": 0}, "on_each_pair's_order": {"agree": 2, "disagree": 0, "too_close_to_tell": 1}}, "HSE06 against r²SCAN": {"on_each_member's_sign": {"agree": 3, "disagree": 0}, "on_each_pair's_order": {"agree": 2, "disagree": 0, "too_close_to_tell": 1}, "mean_difference": -0.0167, "mean_absolute_difference_as_percent_of_the_mean_size": 1.2, "mean_absolute_difference_in_changes_between_members_as_percent_of_their_mean_size": 1.3}, "PBEsol against r²SCAN": {"on_each_member's_sign": {"agree": 3, "disagree": 0}, "on_each_pair's_order": {"agree": 2, "disagree": 0, "too_close_to_tell": 1}, "mean_difference": -0.01, "mean_absolute_difference_as_percent_of_the_mean_size": 0.7, "mean_absolute_difference_in_changes_between_members_as_percent_of_their_mean_size": 0.0}}}, {"quantity": "shift from the substrate's own line, of a surface atom that the species has changed, in eV", "methods_and_checks": ["Plane-wave PAW DFT in VASP 6.6.1, as the difference of total energies with and without a core hole, corrected on a surface for the hole's periodic images. Each functional takes the same structure, which r²SCAN+rVV10 in our DFT code relaxed, mostly from a learned potential's proposal. Each element's binding energies are tied to one measured line, so the functionals' agreement on their size shows little, and it's their changes between members that test them. The runs have a frozen core, and on our test molecules r²SCAN's 2p shifts of Al, Si, P and S were on average 6 to 7% larger than all-electron PySCF's, by up to 0.6 eV, and some metals' were off by as large a share or more. A small shift whose initial- and final-state parts nearly cancel can be off by a larger one. A member with unlike atoms of an element gives the sort that its note names. Unless the quantity names an element, that atom can be of another element from one member to the next, as the one that binds comes first. Outside metals each face has its own zero, its vacuum level, so a change of binding energy between faces includes that of their potentials, and spectra wouldn't show it as it stands. Members can differ in their site and coverage, and their own records have the known errors."], "members": [{"member": "α-quartz SiO₂(0001) with 9.7 geminal silanols per nm²", "note": "1s of surface O bonded to H and Si, and to Hf of the species; its sort is unchecked against measurements", "r²SCAN": 0.8, "HSE06": 0.84, "PBEsol": 0.71}, {"member": "α-cristobalite SiO₂(101) with 4.9 single silanols per nm²", "note": "1s of surface O bonded to H and Si, and to Hf of the species; its sort is unchecked against measurements", "r²SCAN": 1.15, "HSE06": 1.19, "PBEsol": 1.06}, {"member": "amorphous SiO₂ with 4.1 OH per nm²", "note": "1s of surface O bonded to H and Si, and to Hf of the species; its sort is unchecked against measurements", "r²SCAN": 0.37, "HSE06": 0.41, "PBEsol": 0.31}], "agreement": {"margin": 0.1, "all methods": {"on_each_member's_sign": {"agree": 3, "disagree": 0}, "on_each_pair's_order": {"agree": 3, "disagree": 0}}, "HSE06 against r²SCAN": {"on_each_member's_sign": {"agree": 3, "disagree": 0}, "on_each_pair's_order": {"agree": 3, "disagree": 0}, "mean_difference": 0.04, "mean_absolute_difference_as_percent_of_the_mean_size": 5.2, "mean_absolute_difference_in_changes_between_members_as_percent_of_their_mean_size": 0.0}, "PBEsol against r²SCAN": {"on_each_member's_sign": {"agree": 3, "disagree": 0}, "on_each_pair's_order": {"agree": 3, "disagree": 0}, "mean_difference": -0.08, "mean_absolute_difference_as_percent_of_the_mean_size": 10.3, "mean_absolute_difference_in_changes_between_members_as_percent_of_their_mean_size": 3.8}}}]}